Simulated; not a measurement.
{"property": "capture of carriers at a defect's level", "host": "hexagonal La₂O₃", "formula": "La2O3", "space_group": "P-3m1", "defect": "Ti on a site of La", "symbol": "Ti_La", "level": "(0/-1)", "method": "Every value is calculated by DFT, and not measured, in our plane-wave PAW DFT code. Each is under its method's name: the screened hybrid HSE06; DD-r²SCAN, which is r²SCAN with a share of 1/ε∞ = 0.225 of unscreened exact exchange; the middle-range hybrid HISS; or plain r²SCAN, whose gap is too narrow. The cell has 120 sites, on r²SCAN's lattice, with one mean-value k-point and smooth cutoffs centred on 510 eV (HSE06 and HISS) and 540 eV (DD-r²SCAN and r²SCAN). Each charge's start came from a search of many sites, shapes and spins in r²SCAN and HSE06. HSE06 relaxed those starts. To find two states that a downhill path joins, one charge's structure is then given the other charge and relaxed. Each method relaxed both states at those spins, and followed each along the line through the minima, with closed shells kept unpolarised. Lower electronic states were searched for at both minima's structures, and not at the other points. The points take a looser SCF tolerance than the default, which moved a test's energy by under 0.2 meV. Where the carrier leaves its orbital on the defect, the difference of the two curves is extended as a straight line. Levels have Kumagai and Oba's correction (Phys. Rev. B 89, 195205), and count from that method's own band edges. The ions beyond the cell are added, as a second vibration that a point charge displaces, to the relaxation energies, Huang–Rhys factors, light, barriers and cross-sections. Cross-sections follow Alkauskas, Yan and Van de Walle (Phys. Rev. B 90, 075202), on each method's anharmonic curves. All take HSE06's electron–phonon coupling with the bands within 26 meV of the edge, uncorrected for the cell's charge, and a point charge's Sommerfeld factor at HSE06's harmonic mean mass. That analysis is by our own code. There is no spin–orbit coupling, dispersion term, vibrational entropy or narrowing of the gap by vibrations.", "lab_check": {"result": "This kind missed most of the marks that were set before it was compared with measurements. Only its levels passed. The figures are HSE06's, mostly for Si, Ge and GaN, and no gate oxide or silicon nitride was checked.", "levels": "Passed in HSE06 and DD-r²SCAN, and missed in the other two. 55 of 57 were found, and missed by 0.13 eV on average (10% of the gap), and by up to 0.67. DD-r²SCAN's missed by 0.13, HISS's by 0.18 and r²SCAN's by 0.28. Differences within a host missed by 0.14 eV, which is 90% of their mean size, though those over 0.2 eV had the right sign in 93% of pairs. The only three in oxides (Ga₂O₃ and ZnO) were all about 0.4 eV too shallow (34 to 71% of their depth). HSE06's gaps of GaN and AlN are 8% too narrow, and the other hybrids' 5 to 16% too wide. Oxides' gaps may be further off.", "relaxation_energies": "Missed. 20 were too large by 0.17 eV on average (53% of the measured mean), as an offset and not a factor, and the other hybrids' were larger still. In GaN about 0.07 eV of that comes from how the measured ones are defined. Changes within a host were good to 28%, and those over 0.1 eV had the right sign in 96% of pairs. Ten phonon energies were 37% too low, largely as they leave out the ions beyond the cell.", "light": "Missed. All 16 energies were too low, by 0.45 eV on average (17%; DD-r²SCAN's missed by 12% and HISS's by 11%) and by up to 1.3 in ZnO, though changes over 0.2 eV within a host all had the right sign. Ten widths in GaN were within 11% on average, but their order was unreliable.", "cross_sections": "Missed badly. 30 of 44 got a value. The 16 that release under three times their relaxation energy were off by a median factor of 10, and by up to 10⁵. The other 14 were off by a median factor of about 6,000, and by up to 10¹⁰ or more, nearly all too low, as were all 7 at attractive centres.", "barriers": "Missed. The cross-sections' own had a value for only 11, which missed by 0.02 eV on average, or as much as their size. Of the 16 classical barriers on the curves, 8 were under 0.1 eV, and the rest were 0.12 to 2.3 eV. So a high barrier or a small cross-section here doesn't show that the real capture is slow."}, "known_error": "A random sample, of 69 levels of 25 defects, was repeated in HSE06 in a cell about twice as large, at one k-point. In gaps over 2 eV the levels moved by 0.3% of the gap on average, the relaxation energies by 1.5% of their mean and the barriers by 5% of theirs. In narrower gaps those were 1.3%, 7% and 27%, the last mostly in a few cases. Cross-sections typically moved under twofold, but at worst by over 10⁵ (in Ge). By the later, fuller set of those repeats, about one in nine distances between the minima, and one in seven Huang–Rhys factors, moved by 10% or more. Searching 26 crossings in all coordinates changed their barriers by about 20% of their mean, and lowered 5 by over 0.1 eV. In a small cell, VASP's HSE06 repeated 172 sums of the two relaxation energies to 0.3% of their mean in the wider gaps, and to 0.5% in the narrower. In one more it ended in another electronic state, and was 55% higher. A barrier that rests on an extended curve is rough. Searching 47 defects again, with three times the random moves, found a state that was over 0.1 eV lower at 5 of their 154 stable charges (3%), all in oxides.", "definitions": "Q is the mass-weighted distance along the straight line from the higher charge's minimum (x = 0) to the lower's (x = 1). A charge's relaxation energy is its energy at the other's structure above its own minimum. Its phonon energy is from the cell's curvature along Q about that minimum, and its Huang–Rhys factor counts the phonons in its relaxation. A barrier on the curves is the least classical energy at which the two states meet, with the carrier at its band's edge. Tunnelling or a crossing off the line can make a real activation energy far lower, and a repulsive centre's field adds to it. Marcus's is (released − λ)²/4λ, for the mean relaxation energy λ, where the two are within twofold. A capture is inverted if it releases more than the final charge's relaxation energy. Light's energies are vertical ones, between the level and that band's edge. They're given where they lie in the gap and both charges keep the carrier on the defect, and don't show that it glows. A width is at half height, for a Gaussian. It takes one vibration along the line for all those in the cell, and so is narrower than they would give wherever soft and stiff ones both take part. A cross-section is for direct capture by many phonons alone, into one final structure, and is the coefficient over √(3kT/m), with the density-of-states mass. It leaves out capture through excited or hydrogen-like states, other vibrations, Auger capture and light, so a real one can be far larger. The carrier is taken to be in its band, though many oxides trap holes by themselves. A host's atom between the sites, with an empty site beside it, has sometimes just swung aside by about 1 Å, with its bonds whole. A small v is a vacancy.", "notes_with_values_in_HSE06_unless_they_name_another_method": ["In this host HSE06 traps a hole with no defect, about 0.29 eV from its band's edge. So a defect binds one only by as much as its level is deeper than that.", "Some of these results are doubtful; see the notes after them."], "band_gap_eV": {"HSE06": 5.24, "DD-r²SCAN": 6.03, "HISS": 5.89, "r²SCAN": 4.23}, "level_above_valence_band_eV": {"HSE06": 4.53, "DD-r²SCAN": 5.15, "HISS": 5.3, "r²SCAN": 3.81}, "distance_between_the_minima_u½Å": {"HSE06": 7.51, "DD-r²SCAN": 7.01, "HISS": 7.05, "r²SCAN": 6.58}, "longest_move_of_an_atom_Å": {"HSE06": 0.68, "DD-r²SCAN": 0.68, "HISS": 0.68, "r²SCAN": 0.64}, "part_of_each_relaxation_energy_from_ions_beyond_the_cell_eV": 0.31, "states": [{"charge": 0, "net_spin_μB": 1, "structure_in_HSE06": "One Ti lies 0.54 Å from a 7-fold site of La, with 5 O at 1.97 to 2.17 Å.", "relaxation_energy_eV": {"HSE06": 1.13, "DD-r²SCAN": 1.19, "HISS": 1.27, "r²SCAN": 1.06}, "phonon_energy_meV": {"HSE06": 23, "DD-r²SCAN": 26, "HISS": 26, "r²SCAN": 23}, "Huang_Rhys_factor": {"HSE06": 41.0, "DD-r²SCAN": 39.0, "HISS": 42.0, "r²SCAN": 37.0}}, {"charge": -1, "net_spin_μB": 0, "structure_in_HSE06": "One Ti lies 0.95 Å from a 7-fold site of La, with 4 O at 1.95 to 2.03 Å and 2 La at 3.24 to 3.25 Å.", "relaxation_is_a_rough_one_from_an_extended_curve_in": "r²SCAN", "relaxation_energy_eV": {"HSE06": 1.46, "DD-r²SCAN": 1.56, "HISS": 1.66, "r²SCAN": 1.07}, "phonon_energy_meV": {"HSE06": 16, "DD-r²SCAN": 18, "HISS": 19, "r²SCAN": 17}, "Huang_Rhys_factor": {"HSE06": 75.0, "DD-r²SCAN": 73.0, "HISS": 77.0, "r²SCAN": 50.0}}], "electron_capture": {"reaction": "Ti_La(0) + e⁻ → Ti_La(-1)", "centre": "neutral", "energy_released_eV": {"HSE06": 0.71, "DD-r²SCAN": 0.89, "HISS": 0.59, "r²SCAN": 0.42}, "Marcus's_barrier_eV": {"HSE06": 0.07, "DD-r²SCAN": 0.04, "HISS": 0.13, "r²SCAN": 0.1}, "absorbed_light_that_frees_the_carrier_eV": {"HSE06": 1.84, "DD-r²SCAN": 2.08, "HISS": 1.86, "r²SCAN": 1.48}, "direct_multiphonon_cross_section_at_300_K_cm²": {"HSE06": 9.5e-18, "DD-r²SCAN": 2.7e-17, "HISS": 1.7e-19, "r²SCAN": 5.1e-18}, "its_range_among_the_hybrids_in_decades": 2.2, "in_HSE06": {"coupling_eV_per_u½Å": 0.0049, "coupling_taken_at": "Ti_La(-1)", "Sommerfeld_factor_at_300_K": 1.0, "coefficient_at_300_K_cm³_per_s": 1.1e-10, "cross_section_cm²": {"150 K": 2e-19, "450 K": 3.9e-17}, "its_activation_energy_near_300_K_eV": 0.11}}, "hole_capture": {"reaction": "Ti_La(-1) + h⁺ → Ti_La(0)", "centre": "attractive", "energy_released_eV": {"HSE06": 4.53, "DD-r²SCAN": 5.15, "HISS": 5.3, "r²SCAN": 3.81}, "barrier_on_the_curves_eV": {"HSE06": "over 2.5", "DD-r²SCAN": "over 2.5", "HISS": "over 2.5", "r²SCAN": "over 2.5"}, "Marcus's_barrier_eV": {"HSE06": 2.01, "DD-r²SCAN": "over 2.5", "HISS": "over 2.5", "r²SCAN": 1.77}, "emitted_light_eV": {"HSE06": 3.4, "DD-r²SCAN": 3.95, "HISS": 4.03, "r²SCAN": 2.75}, "its_width_at_0_K_eV": {"HSE06": 0.37, "DD-r²SCAN": 0.38, "HISS": 0.38, "r²SCAN": 0.37}, "doubts_on_the_cross_section": "In HSE06 the capture releases over three times its relaxation energy, where one vibration gives far too little, and other routes usually take over. An attractive centre often captures much faster through its hydrogen-like states.", "direct_multiphonon_cross_section_at_300_K_cm²": {"HSE06": "under 1e-24", "DD-r²SCAN": "under 1e-24", "HISS": "under 1e-24", "r²SCAN": "under 1e-24"}, "in_HSE06": {"coupling_eV_per_u½Å": 0.0096, "coupling_taken_at": "Ti_La(-1)", "Sommerfeld_factor_at_300_K": 8.5}}, "agreement_between_methods": {"the_level_lies": {"in the gap's upper half": "HSE06, DD-r²SCAN, HISS and r²SCAN"}, "the_lower_barrier_on_the_curves_is": {"the electron's": "HSE06, DD-r²SCAN, HISS and r²SCAN"}, "the_electron's_capture_is": {"not inverted": "HSE06, DD-r²SCAN, HISS and r²SCAN"}, "the_hole's_capture_is": {"inverted": "HSE06, DD-r²SCAN, HISS and r²SCAN"}, "range_of_λ_among_the_hybrids_as_percent_of_its_mean": 12}, "atoms_in_HSE06": {"orbital_that_takes_the_carrier": "By Löwdin's projections at x = 0.5 and one k-point, which can make like atoms differ, it has 66% on Ti1 (mostly d) and 5% on La4 (mostly d), and 1% on the half of the atoms that is furthest from the defect.", "bonds_and_near_distances_that_change_most_Å_from_0_to_-1": ["O5–Ti1 2.173 → 3.357", "O3–La6 3.473 → 3.135", "La4–Ti1 3.541 → 3.240", "La3–Ti1 3.540 → 3.247", "O5–La5 2.473 → 2.259", "O8–La3 2.974 → 2.763"], "columns": "atom | place at x = 0, in Å from the defect's middle | move to x = 1, in Å | moments at x = 0 and 1, in μB | Bader charges likewise", "nearest_atoms": ["Ti1 | 0.00 0.00 0.00 | 0.44 -0.25 0.01 | 0.84 0.00 | 2.02 1.55", "O1 | 1.45 1.30 -0.31 | 0.15 0.00 0.11 | 0.01 0.00 | -1.39 -1.40", "O2 | -0.39 -1.91 -0.32 | 0.07 -0.12 0.10 | 0.01 0.00 | -1.39 -1.40", "O3 | 1.25 -0.72 1.49 | 0.24 -0.14 0.07 | -0.01 0.00 | -1.45 -1.45", "O4 | -0.21 0.13 -2.12 | -0.06 0.04 0.27 | 0.03 0.00 | -1.39 -1.41", "O5 | -1.89 1.07 -0.18 | -0.59 0.34 -0.09 | 0.02 0.00 | -1.42 -1.38", "O6 | -0.27 2.78 2.02 | -0.03 0.00 0.03 | 0.01 0.00 | -1.45 -1.46", "O7 | -2.52 -1.19 2.04 | -0.04 0.00 0.00 | 0.01 0.00 | -1.45 -1.45", "La1 | -0.34 -2.11 -2.77 | 0.07 0.05 0.07 | 0.01 0.00 | 2.14 2.11", "La2 | 1.67 1.36 -2.77 | -0.01 -0.08 0.08 | 0.01 0.00 | 2.14 2.11", "La3 | 3.51 0.23 0.38 | 0.13 -0.08 -0.02 | 0.01 0.00 | 2.13 2.09", "La4 | 1.57 -3.15 0.36 | 0.12 -0.07 -0.03 | 0.01 0.00 | 2.13 2.09", "La5 | -4.09 0.13 0.42 | -0.12 -0.01 -0.03 | 0.00 0.00 | 2.14 2.13", "La6 | 3.75 -2.17 3.42 | -0.07 0.03 0.00 | 0.00 0.00 | 2.11 2.12", "O8 | 5.67 -1.04 1.98 | -0.06 0.05 -0.05 | 0.00 0.00 | -1.47 -1.47"]}, "curves_in_HSE06": {"columns": "x | Q in u½Å | the cell's energy in eV above its own minimum, of Ti_La(0) | of Ti_La(-1). Brackets mark a point that the curve leaves out, as one charge's electrons are changing their state there or before it, and a dash one that wasn't obtained.", "points": ["-0.54 | -4.02 | 2.652 | (3.876)", "-0.32 | -2.39 | 0.584 | (1.994)", "-0.29 | -2.15 | 0.464 | (1.861)", "0.00 | 0.00 | 0.000 | 1.155", "0.17 | 1.25 | 0.057 | 0.889", "0.33 | 2.50 | 0.166 | 0.636", "0.50 | 3.76 | 0.285 | 0.394", "0.67 | 5.01 | 0.421 | 0.189", "0.83 | 6.26 | 0.593 | 0.050", "1.00 | 7.51 | 0.821 | 0.000", "1.28 | 9.65 | 1.373 | 0.153", "1.56 | 11.71 | 2.131 | 0.604", "1.85 | 13.89 | 3.181 | 1.399", "2.15 | 16.19 | 4.588 | 2.600"]}, "host_crystal": {"primitive_cell_Å": ["3.9352 0.0000 0.0000", "-1.9676 3.4080 0.0000", "0.0000 0.0000 6.1270"], "supercell_matrix": [[2, 4, 0], [2, -2, 0], [-1, -2, -2]], "nearest_image_Å": 13.6, "means_over_directions_in_r²SCAN": {"optical_permittivity": 4.45, "static_permittivity": 26.2, "mean_longitudinal_optical_phonon_meV": 64}, "masses_of_one_band_and_valley_in_HSE06": {"electron": {"density_of_states": 1.0, "harmonic_mean": 1.0}, "hole": {"density_of_states": 2.3, "harmonic_mean": 1.9}}}, "notes_on_the_results": {"notes_with_values_in_HSE06_unless_they_name_another_method": ["This Ti_La(0) lies 0.24 eV above the lowest that was found at that charge, and so is metastable. The level between the two charges' lowest states is at 4.77 eV from the valence band's edge.", "In the search for starts Ti_La(-1) had another spin within 0.1 eV, so its spin is undecided.", "At its own structure Ti_La(-1) has a lower electronic state than the one whose values are given: by 0.03 eV in DD-r²SCAN (net spin 0 μB) and 0.03 eV in HISS (net spin 0 μB).", "At the other charge's structure Ti_La(-1) has a lower electronic state than the one whose values are given: by 0.41 eV in HSE06 (net spin 0 μB), 0.55 eV in DD-r²SCAN (net spin 0 μB) and 0.68 eV in HISS (net spin 0 μB).", "In HSE06, DD-r²SCAN, HISS and r²SCAN an atom moves by over 0.6 Å, so one straight vibration describes the change only roughly."]}, "run_times": ["HSE06 relaxation and search for lower electronic states in our DFT code, 4 runs (120 atoms): 41 to 119 s each on one H100.", "HSE06 in our DFT code: both charges' relaxations, the points of both curves, and the searches for lower electronic states (120 atoms): 309 s on one H100.", "HSE06 relaxation of the perfect supercell, and band edges in the primitive cell, in our DFT code (120 atoms): 19 s on one H200.", "HSE06 electron–phonon couplings with the band edges in our DFT code (120 atoms): 90 s on one H100.", "DD-r²SCAN in our DFT code: both charges' relaxations, the points of both curves, and the searches for lower electronic states (120 atoms): 600 s on one H100.", "DD-r²SCAN relaxation of the perfect supercell, and band edges in the primitive cell, in our DFT code (120 atoms): 19 s on one H200.", "HISS in our DFT code: both charges' relaxations, the points of both curves, and the searches for lower electronic states (120 atoms): 625 s on one H100.", "HISS relaxation of the perfect supercell, and band edges in the primitive cell, in our DFT code (120 atoms): 31 s on one H200.", "r²SCAN in our DFT code: both charges' relaxations, the points of both curves, and the searches for lower electronic states (120 atoms): 2,324 s on 32 vCPUs (Intel Xeon Platinum 8488C).", "r²SCAN relaxation of the perfect supercell, and band edges in the primitive cell, in our DFT code (120 atoms): 18 s on 32 vCPUs (AMD EPYC)."]}